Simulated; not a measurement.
{"material": "amorphous SiO₂/largely crystalline HfO₂ with an oxide layer of 75% Lu and 25% Rb", "family": "dipole layers between amorphous silica and largely crystalline hafnia", "design": {"dopant": "Rb", "codopant": "Lu", "share": 75}, "added_cations_1e14_per_cm2": {"Lu": 5.44, "Rb": 1.81}, "method": "Learned potentials made this structure. NEP89 quenched the two films, and PET-MAD relaxed them, and then, with every mass set to 25 u, melted the middle of the stack at 5000 K, held it at 3200 K for 4.5 ps, cooled it to 1400 K in 9 ps and then to 100 K, and relaxed it. r²SCAN at 500 eV (PAW, Γ point, dipole correction) then relaxed it for up to 12 steps, towards 0.12 eV/Å. Atoms tagged 0 stayed where the potentials put them, and those tagged 2 moved as one body. The undoped stacks' and crystalline oxides' values were calculated beforehand in the DFT code, with the same PAW files. A threshold shift is the vacuum step of a blank, which is the same stack with a layer of HfO₂, less this stack's.", "check_against_measurements": "This method missed its check: for six elements, differences between mean shifts were 0.32 V off, where 0.25 was allowed and predicting no change gives 0.44. That supports a large change's direction, and not its size. The other quantities are unchecked. No measured shift was compared for Lu. No measured shift was compared for Rb.", "limits": "There is no silicon channel, gate metal or fixed charge, and the layer was put at the interface by hand. The potentials have no explicit long-range electrostatics. PET-MAD's energies favour large dipoles more than r²SCAN's do, so it probably exaggerates differences between layers. The slab's free faces can set its gap. The melt's height is fixed by an assumed volume for each oxide, which the added thickness mostly repeats.", "note": "This is one small glass. Its step scatters from glass to glass by 0.6 to 1.2 V, depending on the layer, so only the mean of many is a prediction. A state's shares are as the DFT code divides it among the atoms, and another division would give other shares.", "zero_of_the_shifts": "The blank only adds HfO₂ to HfO₂, which should shift nothing, yet its vacuum step lies 0.26 ± 0.05 V from that of the stack with no layer, for an unknown cause. So the zero of these shifts is unsure by about that much, and those from the blank were mostly more negative than the measured ones.", "threshold_shift_of_all_cells_V": {"mean": -0.663, "standard_error": 0.092, "cells": 127, "mean_from_the_stack_with_no_layer": -0.401}, "r2SCAN": {"vacuum_step_hafnia_less_silica_eV": -1.204, "slab_gap_eV": 3.8, "highest_filled_state_shares": {"Si": 0.02, "O": 0.91, "Hf": 0.0, "Lu": 0.06, "Rb": 0.01}, "lowest_empty_state_shares": {"Si": 0.0, "O": 0.39, "Hf": 0.61, "Lu": 0.0, "Rb": 0.0}, "threshold_shift_V": -0.728, "largest_force_left_eV_per_angstrom": 0.062, "dopants": {"Lu": {"effective_coordination_number": 5.34, "oxygen_bond_angstrom": 2.199, "share_of_its_oxygens_on_Si": 0.43, "share_of_its_oxygens_on_Hf": 0.57}, "Rb": {"effective_coordination_number": 7.09, "oxygen_bond_angstrom": 3.025, "share_of_its_oxygens_on_Si": 0.81, "share_of_its_oxygens_on_Hf": 0.19}}, "Si_O_Si_bridges": 42, "oxygens_on_one_Si": 12, "O_O_bonds": 0}, "structure_from_the_learned_potentials": {"cell_angstrom": [10.5, 10.5, 29.0], "elements": "Si O O O O Si Si O O O Si O Si O O Si Si O Si Si O O O O O O O Si O O Si O O O O O O O Si O Si Si O O Si O Si O O O O Si O O O O Si O O O Si O O Si O O Si O O Si Si Si O Hf Hf O O O O O O O O Hf O Hf O O O O O Hf O Hf O Hf O O O O O Hf Hf O O Hf Hf O O O O O Hf Hf O O O O Hf Hf O O O O Hf Hf O O O O Hf Hf O O Hf Hf O Hf Hf O O O Hf O O O O O Lu O Lu O O Lu Rb Lu O Lu O O Rb Lu", "tags": "000001011011011100101010101100101100001101100101011011011110000110100100221222121111112221212121122121112212111222111122122112111222222112212211111111111111111111", "positions_angstrom": [[2.89, 8.423, 5.862], [7.888, 6.806, 6.21], [8.286, 2.009, 7.188], [9.665, 8.575, 5.714], [4.387, 8.602, 5.286], [9.356, 1.292, 12.818], [6.776, 9.222, 8.743], [4.151, 3.3, 9.888], [3.568, 4.229, 13.411], [8.072, 8.752, 7.879], [10.269, 8.568, 11.055], [10.161, 4.807, 10.762], [1.938, 3.24, 6.929], [7.327, 0.006, 9.598], [0.979, 4.957, 13.528], [9.3, 5.916, 9.988], [1.843, 8.073, 8.403], [3.144, 2.26, 6.449], [5.441, 8.302, 14.297], [1.388, 6.0, 6.403], [6.337, 2.183, 10.585], [4.971, 0.527, 5.696], [1.025, 8.204, 12.105], [1.742, 9.541, 5.504], [8.0, 5.981, 10.965], [8.966, 5.626, 8.398], [10.082, 7.386, 9.969], [0.162, 5.675, 14.842], [0.643, 9.047, 7.861], [0.4, 2.81, 6.624], [0.467, 0.949, 10.144], [2.182, 4.626, 6.166], [3.701, 8.757, 11.683], [9.109, 2.742, 13.459], [7.006, 9.18, 5.451], [5.868, 2.868, 6.141], [1.496, 6.551, 7.935], [10.315, 5.756, 6.106], [2.435, 7.76, 11.476], [5.951, 8.4, 9.971], [8.16, 8.385, 6.285], [6.887, 0.722, 10.996], [7.909, 0.817, 12.199], [10.125, 0.452, 6.234], [8.85, 5.644, 6.774], [2.02, 1.528, 10.166], [0.329, 9.528, 6.324], [2.338, 7.901, 9.883], [4.987, 1.571, 8.2], [10.301, 1.541, 11.494], [2.82, 6.281, 11.977], [9.874, 1.693, 7.206], [0.406, 9.864, 10.304], [5.575, 10.45, 11.572], [2.157, 7.042, 5.426], [5.88, 8.019, 12.677], [5.3, 8.866, 11.431], [2.099, 3.853, 11.305], [5.228, 6.882, 14.967], [5.635, 9.435, 7.616], [4.702, 1.822, 6.607], [6.578, 3.609, 8.502], [3.113, 8.473, 7.479], [2.33, 4.828, 12.604], [9.86, 0.152, 13.891], [1.97, 3.516, 8.513], [2.515, 3.083, 9.966], [10.328, 1.296, 8.69], [8.047, 4.34, 6.31], [5.509, 2.644, 9.289], [7.188, 3.207, 7.032], [5.518, 9.542, 6.003], [3.638, 2.166, 21.886], [0.137, 0.696, 23.279], [1.621, 7.447, 17.531], [7.133, 2.165, 21.891], [5.383, 4.653, 23.656], [5.388, 7.094, 23.707], [0.362, 3.448, 18.027], [5.389, 9.902, 23.652], [9.64, 6.637, 13.948], [9.0, 8.944, 16.116], [7.162, 8.987, 17.918], [3.498, 9.816, 19.582], [5.392, 3.341, 19.988], [0.367, 4.8, 19.447], [0.134, 4.693, 21.699], [0.132, 7.417, 21.894], [0.143, 9.944, 21.695], [8.928, 0.739, 19.873], [1.89, 9.9, 23.65], [7.204, 10.311, 16.403], [3.635, 4.694, 21.7], [3.756, 4.697, 19.539], [0.136, 2.168, 21.893], [6.966, 4.807, 19.494], [2.277, 5.901, 18.82], [3.636, 7.414, 21.896], [8.884, 4.653, 23.655], [1.163, 6.375, 15.886], [7.14, 7.413, 21.888], [1.97, 2.084, 18.19], [8.867, 7.778, 18.031], [4.223, 9.325, 14.571], [1.89, 1.841, 23.702], [3.638, 0.695, 23.277], [5.398, 2.345, 17.54], [8.882, 7.097, 23.714], [6.829, 9.099, 14.739], [9.652, 4.592, 15.463], [8.965, 3.852, 19.959], [3.642, 9.939, 21.696], [7.136, 5.947, 23.283], [8.884, 3.283, 22.181], [5.388, 0.646, 16.178], [10.41, 6.461, 18.389], [5.28, 5.89, 19.45], [3.896, 0.794, 18.215], [7.135, 0.698, 23.282], [8.885, 8.533, 22.179], [5.379, 9.2, 20.074], [1.883, 4.649, 23.655], [8.89, 9.906, 23.647], [7.809, 6.223, 18.43], [0.188, 10.152, 19.61], [1.885, 8.53, 22.179], [7.139, 3.528, 17.908], [1.829, 8.722, 20.082], [1.762, 9.023, 15.938], [5.384, 1.846, 23.709], [5.385, 3.285, 22.181], [5.389, 8.531, 22.18], [1.88, 7.092, 23.708], [7.136, 9.943, 21.698], [0.131, 5.945, 23.284], [7.21, 10.051, 19.647], [8.862, 8.677, 19.925], [1.886, 3.283, 22.179], [3.633, 5.945, 23.286], [2.165, 1.146, 16.284], [8.884, 1.846, 23.708], [7.137, 4.691, 21.7], [3.47, 10.067, 16.337], [3.632, 3.402, 17.902], [6.825, 1.0, 18.322], [7.111, 4.59, 13.705], [3.37, 8.676, 17.864], [8.943, 8.836, 11.859], [8.906, 2.266, 18.372], [8.472, 1.365, 16.226], [0.182, 10.412, 16.084], [1.909, 0.766, 19.747], [1.944, 3.531, 20.049], [7.986, 3.358, 15.269], [5.478, 5.71, 10.452], [5.229, 4.861, 14.513], [0.145, 0.954, 17.96], [8.985, 4.877, 12.578], [0.222, 8.905, 17.993], [5.743, 3.304, 15.803], [3.213, 1.192, 13.031], [8.803, 8.594, 13.908]]}, "structure_after_r2SCAN": {"cell_angstrom": [10.5, 10.5, 29.0], "elements": "Si O O O O Si Si O O O Si O Si O O Si Si O Si Si O O O O O O O Si O O Si O O O O O O O Si O Si Si O O Si O Si O O O O Si O O O O Si O O O Si O O Si O O Si O O Si Si Si O Hf Hf O O O O O O O O Hf O Hf O O O O O Hf O Hf O Hf O O O O O Hf Hf O O Hf Hf O O O O O Hf Hf O O O O Hf Hf O O O O Hf Hf O O O O Hf Hf O O Hf Hf O Hf Hf O O O Hf O O O O O Lu O Lu O O Lu Rb Lu O Lu O O Rb Lu", "tags": "000001011011011100101010101100101100001101100101011011011110000110100100221222121111112221212121122121112212111222111122122112111222222112212211111111111111111111", "positions_angstrom": [[2.89, 8.423, 5.862], [7.888, 6.806, 6.21], [8.286, 2.009, 7.188], [9.665, 8.575, 5.714], [4.387, 8.602, 5.286], [9.538, 1.384, 12.712], [6.776, 9.222, 8.743], [4.199, 3.387, 9.828], [3.926, 4.36, 13.251], [8.072, 8.752, 7.879], [10.372, 8.621, 10.957], [10.4, 4.88, 10.645], [1.938, 3.24, 6.929], [7.336, 0.027, 9.561], [1.292, 4.936, 13.532], [9.458, 5.96, 9.932], [1.843, 8.073, 8.403], [3.144, 2.26, 6.449], [5.774, 8.341, 14.218], [1.388, 6.0, 6.403], [6.288, 2.15, 10.599], [4.971, 0.527, 5.696], [1.086, 8.225, 12.056], [1.742, 9.541, 5.504], [8.235, 6.03, 10.992], [8.966, 5.626, 8.398], [10.2, 7.449, 9.86], [0.488, 5.722, 14.795], [0.643, 9.047, 7.861], [0.4, 2.81, 6.624], [0.596, 0.985, 10.08], [2.182, 4.626, 6.166], [3.779, 8.816, 11.671], [9.336, 2.821, 13.392], [7.006, 9.18, 5.451], [5.868, 2.868, 6.141], [1.496, 6.551, 7.935], [10.315, 5.756, 6.106], [2.524, 7.814, 11.442], [5.988, 8.38, 9.956], [8.16, 8.385, 6.285], [6.977, 0.729, 10.984], [8.07, 0.95, 12.11], [10.125, 0.452, 6.234], [8.85, 5.644, 6.774], [2.151, 1.537, 10.085], [0.329, 9.528, 6.324], [2.415, 7.93, 9.856], [4.987, 1.571, 8.2], [10.442, 1.653, 11.385], [2.941, 6.331, 11.899], [9.874, 1.693, 7.206], [0.575, 9.907, 10.267], [5.759, 10.393, 11.654], [2.157, 7.042, 5.426], [5.981, 7.918, 12.607], [5.382, 8.843, 11.427], [2.239, 3.825, 11.336], [5.551, 6.999, 15.038], [5.635, 9.435, 7.616], [4.702, 1.822, 6.607], [6.578, 3.609, 8.502], [3.113, 8.473, 7.479], [2.585, 4.868, 12.544], [10.126, 0.232, 13.716], [1.97, 3.516, 8.513], [2.583, 3.113, 9.942], [10.328, 1.296, 8.69], [8.047, 4.34, 6.31], [5.52, 2.647, 9.277], [7.188, 3.207, 7.032], [5.518, 9.542, 6.003], [4.122, 2.286, 21.64], [0.621, 0.815, 23.033], [2.073, 7.599, 17.366], [7.617, 2.285, 21.644], [5.866, 4.772, 23.41], [5.872, 7.214, 23.46], [0.836, 3.581, 17.806], [5.873, 10.022, 23.406], [9.98, 6.662, 13.871], [9.427, 9.054, 15.921], [7.612, 9.074, 17.702], [3.97, 9.933, 19.352], [5.874, 3.419, 19.685], [0.842, 4.919, 19.224], [0.618, 4.813, 21.453], [0.616, 7.536, 21.647], [0.626, 10.064, 21.448], [9.396, 0.838, 19.646], [2.374, 10.019, 23.404], [7.616, 10.402, 16.2], [4.118, 4.814, 21.454], [4.222, 4.825, 19.294], [0.619, 2.288, 21.646], [7.455, 4.903, 19.218], [2.758, 6.014, 18.578], [4.119, 7.534, 21.65], [9.367, 4.773, 23.408], [1.508, 6.485, 15.769], [7.624, 7.532, 21.641], [2.418, 2.217, 17.968], [9.321, 7.884, 17.799], [4.606, 9.428, 14.406], [2.373, 1.961, 23.456], [4.122, 0.815, 23.031], [5.816, 2.438, 17.404], [9.365, 7.217, 23.468], [7.198, 9.111, 14.564], [9.976, 4.67, 15.449], [9.433, 3.958, 19.723], [4.125, 10.059, 21.449], [7.62, 6.066, 23.037], [9.368, 3.403, 21.935], [5.82, 0.731, 15.983], [10.893, 6.641, 18.302], [5.777, 5.977, 19.193], [4.346, 0.932, 18.014], [7.618, 0.817, 23.035], [9.369, 8.652, 21.932], [5.848, 9.302, 19.839], [2.367, 4.769, 23.408], [9.373, 10.026, 23.4], [8.306, 6.29, 18.135], [0.653, 10.267, 19.373], [2.369, 8.65, 21.932], [7.63, 3.63, 17.611], [2.302, 8.825, 19.825], [2.189, 9.145, 15.729], [5.867, 1.966, 23.463], [5.868, 3.405, 21.935], [5.872, 8.651, 21.934], [2.363, 7.211, 23.462], [7.62, 10.062, 21.452], [0.614, 6.065, 23.038], [7.678, 10.14, 19.416], [9.322, 8.774, 19.696], [2.37, 3.403, 21.933], [4.116, 6.064, 23.04], [2.608, 1.288, 16.046], [9.367, 1.965, 23.462], [7.62, 4.81, 21.453], [3.886, 10.201, 16.134], [4.061, 3.533, 17.677], [7.267, 1.095, 18.124], [7.412, 4.748, 13.661], [3.835, 8.811, 17.642], [9.034, 8.918, 11.73], [9.381, 2.356, 18.154], [8.889, 1.446, 16.04], [0.602, 10.542, 15.861], [2.365, 0.877, 19.518], [2.424, 3.645, 19.817], [8.274, 3.474, 15.232], [5.727, 5.594, 10.771], [5.53, 4.993, 14.467], [0.612, 1.081, 17.734], [9.292, 4.931, 12.534], [0.655, 9.044, 17.751], [6.052, 3.369, 15.65], [3.644, 1.405, 12.972], [9.189, 8.628, 13.788]]}, "run_times": ["melt and quench of 2 cells with the learned potential PET-MAD, 64 runs (162 atoms): 2,003 to 5,338 s each on 4 vCPUs (AMD EPYC, Intel Xeon).", "r²SCAN relaxation, 128 runs (162 atoms): 145 to 901 s each on 16 vCPUs (AMD EPYC, Intel Xeon).", "HSE06 single point, 4 runs (162 atoms): 586 to 920 s each on 16 vCPUs (AMD EPYC, Intel Xeon)."]}